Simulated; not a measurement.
{"formula": "C26H20N6", "space_group": "P-1", "property": "Bader charges", "method": {"name": "r²SCAN+rVV10, with Bader's analysis of the density", "program": "our DFT code", "known_error": "In our tests on over 100 crystals, our DFT code's and VASP's mean charges of an element differed by 0.01 e in the median, and by about 0.3 e at most, in perchlorates, where our DFT code's match a calculation with all the electrons."}, "notes": ["Sites are numbered by element in the order of the structure's list, and are given only where an element's atoms differ by 0.05 e or more.", "A Bader charge is not an oxidation state: in a salt it's usually smaller, and in an alloy it also counts how the atoms share the space.", "Our own script averages the atoms' charges, and gives any maximum of the density on a bond between two like atoms of a non-metal or metalloid to those atoms."], "caution": "The crystal's structure or ground state is in some doubt; see the notes after the results.", "structure": {"cell": {"a": 6.637, "b": 7.791, "c": 10.432, "alpha": 106.09, "beta": 96.74, "gamma": 102.31}, "sites": [["C", "2i", 0.0092, 0.3259, 0.3449], ["C", "2i", 0.0178, 0.5299, 0.702], ["C", "2i", 0.0293, 0.0049, 0.6882], ["C", "2i", 0.0678, 0.9893, 0.5478], ["C", "2i", 0.1266, 0.5668, 0.8326], ["C", "2i", 0.1796, 0.89, 0.8623], ["C", "2i", 0.2086, 0.7498, 0.9131], ["C", "2i", 0.3769, 0.4456, 0.1252], ["C", "2i", 0.4472, 0.5864, 0.2488], ["C", "2i", 0.4474, 0.7656, 0.2509], ["C", "2i", 0.4793, 0.544, 0.3761], ["C", "2i", 0.4872, 0.3658, 0.3778], ["C", "2i", 0.4928, 0.6766, 0.5017], ["H", "2i", 0.0513, 0.6103, 0.3636], ["H", "2i", 0.0969, 0.3451, 0.4441], ["H", "2i", 0.1328, 0.9909, 0.3038], ["H", "2i", 0.1355, 0.1299, 0.7609], ["H", "2i", 0.1482, 0.456, 0.8724], ["H", "2i", 0.2187, 0.9667, 0.5276], ["H", "2i", 0.2385, 0.0356, 0.9193], ["H", "2i", 0.2961, 0.7858, 1.0152], ["H", "2i", 0.4762, 0.2576, 0.2837], ["H", "2i", 0.4871, 0.8162, 0.506], ["N", "2i", 0.071, 0.8504, 0.7355], ["N", "2i", 0.3139, 0.3241, 0.0237], ["N", "2i", 0.449, 0.9187, 0.259]], "relaxed_in": "r²SCAN+rVV10", "starting_structure": "a measured one from the Crystallography Open Database"}, "values": {"mean_charges_e": {"C": 0.23, "H": 0.11, "N": -1.35}, "charges_of_unlike_sites_e": {"C1": 0.46, "C2": 0.03, "C3": 0.28, "C4": -0.05, "C5": 0.0, "C6": 0.44, "C7": 0.03, "C8": 0.88, "C9": 0.21, "C10": 0.85, "C11": -0.01, "C12": -0.06, "C13": -0.07, "H1": 0.08, "H2": 0.13, "H3": 0.12, "H4": 0.1, "H5": 0.12, "H6": 0.07, "H7": 0.2, "H8": 0.13, "H9": 0.08, "H10": 0.04}, "mean_basin_volumes_Å3": {"C": 10.1, "H": 5.8, "N": 18.0}}, "ground_state": {"method": "r²SCAN+rVV10", "program": "our DFT code", "energy_above_hull_meV_per_atom": 281, "magnetic_order": "none"}, "notes_on_the_results": {"notes": ["The basins leave out 2% of the cell, where the density is under 0.001 electrons per bohr³.", "The remaining notes are on the crystal's structure and ground state.", "In our tests on crystals of molecules, so narrow a gap in r²SCAN+rVV10 was typically 25 to 40% narrower than HSE06's, which may itself be too narrow."]}, "run_times": {"this_property": ["Our DFT code, r²SCAN+rVV10 single point with Bader charges (52 atoms, 96 k-points): 35 s on 16 vCPUs (AMD EPYC)."]}}